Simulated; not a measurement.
{"formula": "Mg3ZnV8O16", "space_group": "C2", "property": "lattice thermal conductivity", "of": {"temperature_K": 300}, "method": {"name": "the phonons' Boltzmann equation with three-phonon, four-phonon and isotope scattering but none by spins, and wave-like tunnelling between branches, on forces from r²SCAN+U", "program": "The DFT code, phono3py 4.13 and FourPhonon 1.3, with our own scripts for the force constants", "known_error": "In our test of r²SCAN near 300 K on 44 crystals that are bonded in three dimensions, it lay typically 13% above single crystals' measured values and 50% above polycrystals', and one in ten was off by a factor of 2. None of those was a metal or a magnet, or held hydrogen."}, "notes": ["Mg and Zn are ordered here on sites with like surroundings, over which a real sample may mix them at random. The conductivity is the ordered model's. Scattering by disorder is left out, so the disordered alloy's may be several times lower, above all where it mixes unlike masses.", "The conductivity is a mean over directions, for the perfect lattice as it is at 0 K, whether or not that survives to this temperature.", "The force constants were fitted to the forces in 70 randomly displaced supercells, with Born charges found by perturbation theory with PBEsol+U, on the crystal as relaxed in that, with a U of 2.4 eV on V.", "The forces are those of the antiferromagnetic state that was calculated, at 0 K. Heat that the spins carry is left out, and so is their scattering of phonons. That scattering would lower the lattice's part, above all where the spins are disordered. In our test at 300 K, MnF₂, MnO and MnTe, and NiO and Fe₂O₃ with a U, came out at 0.7 to 1.4 times their measured conductivities, but Cr₂O₃ at 3.4 times.", "The strongest bonds set the cubic forces' share, which says little of a loosely held atom.", "The carriers' medians are weighted by the heat that each mode carries, and that of the free path needn't be the product of the other two. These medians follow whichever modes still carry the heat, so more scattering can raise them.", "Branches are counted from the lowest at each wavevector.", "The phonons' mesh has 250 wavevectors, and a listed mode's share of the heat is that of all its equivalent wavevectors together. The modes nearest Γ also stand for the longer waves that the mesh misses, so their shares, and those of the lowest frequencies, depend on the mesh.", "Tunnelling between branches is in the conductivity, and is left out of the shares of the heat and of the medians.", "But for a few atoms, the crystal's cell is nearly 2 copies of a smaller one.", "The smaller cell's bands and phonon branches are folded into this one's zone, so a gap may be direct, or a state or mode lie at Γ, only by that folding.", "An element's sites are numbered in the order in which the structure lists them.", "The heat capacity and the diffusivity too are the vibrations' alone.", "Wavevectors q are in the reciprocal axes of the conventional cell.", "The remaining notes are on the crystal's structure and ground state.", "In our tests on oxides, the gap in r²SCAN with a U missed measured ones by 0.5 eV on average, and was about as often too wide as too narrow.", "r²SCAN+U can choose the wrong magnetic order, or give one to a crystal that really has none.", "With a U, an order of the d orbitals can distort a crystal far more than it really does."], "values": {"conductivity_W_per_m_K": 25, "conductivity_by_axis_W_per_m_K": {"a": 25, "b": 26, "c": 24}, "isotopically_pure_conductivity_W_per_m_K": 25, "conductivity_in_100_nm_grains_W_per_m_K": 9.6, "conductivity_by_axis_within_one_100_nm_grain_W_per_m_K": {"a": 9.6, "b": 9.8, "c": 9.4}, "frequency_below_which_heat_is_carried_in_100_nm_grains_cm-1": {"50%": 101, "90%": 226}, "percent_of_heat_by_the_lowest_three_branches_in_100_nm_grains": 68, "lattice_thermal_diffusivity_mm2_per_s": 8.7, "isochoric_heat_capacity_MJ_per_m3_K": 2.87, "heat_carriers": {"median_free_path_nm": 200, "median_speed_km_per_s": 4.1, "median_lifetime_ps": 34, "percent_of_heat_capacity_that_carries_half_the_heat": 0.52}, "frequency_below_which_heat_is_carried_cm-1": {"50%": 75, "90%": 132}, "percent_of_heat_by_frequency_cm-1": {"0 to 40": 21, "40 to 60": 16, "60 to 80": 20, "80 to 100": 15, "100 to 120": 13, "120 to 140": 6, "140 to 160": 2, "160 to 180": 1, "180 to 200": 1, "over 200": 5}, "percent_of_heat_by_branch": {"1": 27, "2": 36, "3": 22, "4": 5, "5": 3, "6": 1, "7 to 84": 7}, "modes_that_carry_the_most_heat": [{"branch": 2, "at": "q = (0, 1/5, 0)", "equivalent_wavevectors": 2, "frequency_cm-1": 37, "speed_km_per_s": 4.5, "lifetime_ps": 180, "percent_of_heat": 3.1}, {"branch": 2, "at": "q = (1/5, 0, 0)", "equivalent_wavevectors": 2, "frequency_cm-1": 36, "speed_km_per_s": 4.5, "lifetime_ps": 180, "percent_of_heat": 3.0}, {"branch": 2, "at": "q = (0, 0, 1/5)", "equivalent_wavevectors": 2, "frequency_cm-1": 36, "speed_km_per_s": 4.5, "lifetime_ps": 180, "percent_of_heat": 3.0}, {"branch": 1, "at": "q = (1/5, 0, 0)", "equivalent_wavevectors": 2, "frequency_cm-1": 33, "speed_km_per_s": 4.2, "lifetime_ps": 210, "percent_of_heat": 2.9}, {"branch": 1, "at": "q = (0, 0, 1/5)", "equivalent_wavevectors": 2, "frequency_cm-1": 32, "speed_km_per_s": 4.2, "lifetime_ps": 200, "percent_of_heat": 2.9}, {"branch": 1, "at": "q = (0, 1/5, 0)", "equivalent_wavevectors": 2, "frequency_cm-1": 36, "speed_km_per_s": 4.5, "lifetime_ps": 170, "percent_of_heat": 2.8}, {"branch": 2, "at": "q = (1/5, 1/5, 0)", "equivalent_wavevectors": 4, "frequency_cm-1": 49, "speed_km_per_s": 4.3, "lifetime_ps": 100, "percent_of_heat": 2.7}, {"branch": 3, "at": "q = (0, 1/5, 1/5)", "equivalent_wavevectors": 4, "frequency_cm-1": 89, "speed_km_per_s": 7.5, "lifetime_ps": 34, "percent_of_heat": 2.7}], "heat_capacity_weighted_anharmonic_linewidth_percent_of_frequency": 0.81, "cubic_forces_at_classical_thermal_displacements_percent_of_harmonic": 16, "four_phonon_percent_of_heat_carrying_phonons_scattering": 3, "tunnelling_percent_of_conductivity": 2}, "structure": {"cell": {"a": 8.468, "b": 8.34, "c": 8.468, "beta": 90}, "sites": [["Mg", "2a", 0, 0, 0], ["Mg", "4c", 0.2499, 0.2499, 0.749], ["Zn", "2b", 0, 0.4998, 0.5], ["V", "4c", 0.124, 0.1249, 0.3745], ["V", "4c", 0.1238, 0.3755, 0.1258], ["V", "4c", 0.1241, 0.625, 0.874], ["V", "4c", 0.1239, 0.8753, 0.6252], ["O", "4c", 0.1115, 0.8857, 0.3807], ["O", "4c", 0.1118, 0.3854, 0.8806], ["O", "4c", 0.1196, 0.1146, 0.611], ["O", "4c", 0.12, 0.615, 0.1111], ["O", "4c", 0.1307, 0.1357, 0.1385], ["O", "4c", 0.1308, 0.6353, 0.6381], ["O", "4c", 0.1389, 0.3649, 0.3702], ["O", "4c", 0.1388, 0.8648, 0.8693]], "relaxed_in": "r²SCAN+U (U = 1 eV on V)", "starting_structure": "a guess, made by putting other elements into another crystal's structure, and relaxing or resizing it with learned potentials"}, "ground_state": {"method": "r²SCAN+U", "program": "dft", "energy_above_hull_meV_per_atom": 0, "magnetic_order": "antiferromagnetic"}, "notes_on_the_results": {"notes": ["The conductivity would be 4% higher without four-phonon scattering, and unchanged in the relaxation-time approximation.", "Our own correction for the longest sound waves, which phono3py's mesh samples poorly, gives 19% of the conductivity.", "The grains' walls are taken to scatter every phonon. The conductivity in grains includes 0.53 W/(m K) of tunnelling, which was calculated again with the walls' scattering added to the modes' widths. The values by axis within one grain include tunnelling.", "By the fitted force constants, the lowest optical mode at Γ is 135 cm⁻¹, with 39% of its kinetic energy on V (13% on V3), 31% on Zn and 20% on O; and the lowest mode of the waves that double the cell, at q = (0, 0, 1/2), is 78 cm⁻¹, with 50% of its kinetic energy on V (17% on V2 and 17% on V3), 30% on O and 12% on Zn. A mode can be low because its atoms are heavy, so these shares needn't show which atom is held most loosely.", "A separate calculation of its harmonic spectrum, by frozen waves, found no imaginary mode at its own wavevectors.", "The remaining notes are on the crystal's structure and ground state.", "The crystal's structure is within 0.1 Å of space group C222.", "The crystal's relaxation began in space group P-4m2 with 28 atoms in the primitive cell, and didn't keep that symmetry."]}, "run_times": {"this_property": ["Drawing of randomly displaced supercells: 10 s on 4 vCPUs (Intel Xeon).", "r²SCAN+U single point, 73 runs (spin-polarised): from 2.8 min (224 atoms, 2 k-points) to 32 min (224 atoms, 4 k-points) on 16 vCPUs, summing to 15 h.", "r²SCAN+U single point (280 atoms, 2×2×2 k-mesh, spin-polarised): 28 min on 32 vCPUs (Intel Xeon).", "PBEsol+U single point, 2 runs (56 atoms, 3×3×3 k-mesh, spin-polarised): 32 to 43 s each on 16 vCPUs (Intel Xeon).", "PBEsol+U search for the lowest filling of the orbitals (56 atoms, 4 k-points, spin-polarised, light settings): 2.1 min on 16 vCPUs (Intel Xeon).", "PBEsol+U relaxation, 2 runs (56 atoms, spin-polarised): 2.1 min (3×3×3 k-mesh, 8 steps) and 2.7 min (90 k-points, 2 steps) on 16 vCPUs (Intel Xeon).", "PBEsol+U single point with band energies, 3 runs (56 atoms, 90 k-points, spin-polarised): from 95 s (bands at 14 k-points) to 6.8 min (bands at 54 k-points) on 16 vCPUs (Intel Xeon), summing to 10 min.", "PBEsol+U DFPT permittivity and Born charges with their ground state (56 atoms, 36 k-points, further k-points of its own for the field's response, spin-polarised): 22 min on 16 vCPUs (Intel Xeon).", "phono3py and FourPhonon, phonon Boltzmann transport with three-phonon scattering and randomly sampled four-phonon processes, after a fit of force constants to given forces (28 atoms, 250 three-phonon q-points): 18 min on 32 vCPUs (AMD EPYC).", "Together these used 272 vCPU-hours."]}}